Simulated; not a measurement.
{"step": "Sc(C2H5)I2* + H* → ScI2* + C2H6*", "face": "Al₃Sc(111)", "about": "Part of a network of reactions for the thermal atomic layer deposition of Al3Sc on itself. The slab was cut from the crystal at rev-vdW-DF2's lattice (a = 4.094 Å), and is 7.3 Å thick, with its lowest 50% of atoms held and Al and Sc outermost. In rev-vdW-DF2 it had the lowest surface energy of 9 endings of 5 low-index faces that aren't polar, each in its smallest cell, at chemical potentials midway between those of the film's equilibria with its two neighbouring solids. In rev-vdW-DF2's tests of this slab with Cl, CO and an adatom, a finer k-mesh than the energies' moved an energy of adsorption by up to 0.03 eV (2.3%), a wider cell (where the site was the same) by 0.04 eV (2.8%), and more held layers by 0.11 eV (7.6%), where the percentages are of those energies' mean size.", "method": "Plane-wave PAW DFT in our DFT code. rev-vdW-DF2 made the structures and vibrations, from starts that learned potentials proposed, and r²SCAN+rVV10, optB88-vdW and RPBE are single points on those structures. optB88-vdW is close kin to rev-vdW-DF2, so their agreement shows little, and RPBE has no dispersion, so it binds large fragments too weakly. A star marks what is adsorbed. Each fragment is alone in its cell on a clean face, where a film that grows is crowded and rough. Energies are electronic, with no zero-point energy unless they say so. The slab is Al48Sc16, with its lowest 32 atoms held, in a cell of 1.16 nm² by 25 Å, with a dipole correction. Its k-mesh is 2×2 shifted for structures and 3×3 shifted for energies, which are extrapolated from a Gaussian smearing of 0.2 eV. Each energy had a search for lower electronic states. rev-vdW-DF2's also tested for a magnet, and the other methods have spin only where it found one. Wavenumbers are with the slab held still, so by the reduced mass the stretch of a bond to one of its atoms is too low, by up to about half where that atom is much the lighter. Reactants and products are each at their lowest found, and apart, from runs that aren't among those timed here. Atoms count as bonded within 1.22 times the sum of their covalent radii plus 0.1 Å, and hollows of different stacking aren't told apart.", "search": "The learned potential PET-MAD began 18 scans and 40 guesses with the bonds half made, and refined the lowest, which it also tried at 24 other places. Another learned potential climbed from 32 copies of the lowest tops. DFT tried 2 of the lowest paths, and a lower one may exist. Moves between sites and conformers are taken to be faster than the step. One calculator jumped between all these structures, which is the likely cause of any warning on its trajectory's energy.", "known_errors": ["Against 15 barriers of small molecules on Ru, Rh, Ir and NiAl, derived from measurements (three are those of functionals that match molecular beams, one of them RPBE), the mean absolute error was 0.41 eV (46% of the mean size) in rev-vdW-DF2, 0.50 (55%) in r²SCAN+rVV10, 0.35 (39%) in optB88-vdW and 0.16 (18%) in RPBE. On average rev-vdW-DF2 put the 7 from the gas 0.56 eV (77%) too low, the 5 splittings on the surface 0.29 eV (31%) too low and the 3 recombinations 0.28 eV (22%) too high. In rev-vdW-DF2, 29 differences between them of over 0.2 eV (0.87 on average) were 58% off, and 86% had the right sign. So rev-vdW-DF2 missed our pass mark (0.2 eV and 25%, with differences under 50% off and 85% right in sign). RPBE met it. Trends between faces are barely tested. No measured case had a halogen, a precursor or a large ligand, or was on Mo or a silicide.", "In all 26 whole reactions that were checked against tabulated enthalpies (of metal halides, carbonyls and RuO₄), all four methods put the way from the gaseous precursor to the film too far uphill, by a mean 1.6 to 1.9 eV a molecule (47% to 57% of the mean size). Their spread doesn't show this error, and how it's shared among the steps is unknown.", "A random 162 steps were searched again on PET-MAD alone, about three times as hard and from another seed. In rev-vdW-DF2 its top was over 0.1 eV lower (about 14% of a typical barrier) in 24, and that much higher in 11. Only 10 of the lower ones were converged saddles that lead to the products, and those were at most 0.5 eV lower.", "As a test of the program alone, VASP made r²SCAN+rVV10 single points on the same structures for 1099 steps of smaller fragments without spin. Its barriers differed from our DFT code's by a mean 0.004 eV (0.6% of their mean size), and by at most 0.03."], "outcome": "The top is a saddle that was converged on DFT's forces, with a negative curvature along its mode. DFT relaxations from its two sides gave the structures before and after it. Those could stop at 0.05 eV/Å, so either may be a shelf and no true minimum. It's the highest point of a path of several stages, not all of which DFT followed.", "top_above_the_reactants_eV": {"rev-vdW-DF2": 0.75, "r²SCAN+rVV10": 0.78, "optB88-vdW": 0.8, "RPBE": 0.71, "range": "0.09 eV, 12% of their mean size (0.05 eV without RPBE)"}, "reaction_energy_eV": {"rev-vdW-DF2": 0.09, "r²SCAN+rVV10": 0.12, "optB88-vdW": 0.12, "RPBE": -0.3, "range": "0.42 eV, 267% of their mean size (0.03 eV without RPBE)", "signs": "differ, but only by RPBE's"}, "rates": {"about": "By transition-state theory, at kT/h over the highest in free energy of the top and the two sides, with no tunnelling, diffusion or count of equivalent paths. Where two fragments meet, a constant is per site, and is to be multiplied by both coverages. The adsorbate's atoms vibrate harmonically on a rigid slab, with imaginary modes and those under 50 cm⁻¹ raised to that, which understates the entropy of what is loosely bound.", "°C": [200, 300, 400], "forward": {"rev-vdW-DF2_zero_point_change_to_the_top_eV": -0.01, "rev-vdW-DF2_prefactor_over_the_top_at_300_°C_per_s": "1.5e+13", "log10_rate_constant_per_s": {"rev-vdW-DF2": [5.2, 6.7, 7.7], "r²SCAN+rVV10": [4.9, 6.4, 7.5], "optB88-vdW": [4.7, 6.2, 7.3], "RPBE": [5.7, 7.0, 8.0], "range": [1.0, 0.8, 0.7], "range_without_RPBE": [0.5, 0.5, 0.4]}}, "backward": {"rev-vdW-DF2_zero_point_change_to_the_top_eV": -0.18, "rev-vdW-DF2_prefactor_over_the_top_at_300_°C_per_s": "5.2e+11", "log10_rate_constant_per_s": {"rev-vdW-DF2": [6.5, 7.4, 8.1], "r²SCAN+rVV10": [6.5, 7.5, 8.1], "optB88-vdW": [6.3, 7.2, 7.9], "RPBE": [2.8, 4.4, 5.5], "range": [3.7, 3.1, 2.6], "range_without_RPBE": [0.2, 0.3, 0.2]}}}, "in_rev-vdW-DF2": {"apart": {"Sc(C2H5)I2*": "Sc to 3 Al and 1 Sc; C to 1 Sc; H to 1 Sc; I to 1 Sc (×2)", "H*": "H to 2 Al and 1 Sc", "ScI2*": "Sc to 3 Al; I to 1 Sc (×2)", "C2H6*": "no bond to the slab"}, "along_the_path": {"before": {"eV_against_the_top_on_the_structures_mesh": -0.29, "parting_Sc1–C2_Å": 2.25, "forming_C2–H11_Å": 2.32, "bonded": "Sc to 3 Al and 1 Sc; C to 1 Sc; I to 1 Sc (×2); H to 1 Al and 1 Sc"}, "top": {"eV_against_the_top_on_the_structures_mesh": 0.0, "parting_Sc1–C2_Å": 2.33, "forming_C2–H11_Å": 1.63, "bonded": "Sc to 3 Al; I to 1 Sc (×2); H to 1 Al and 1 Sc"}, "after": {"eV_against_the_top_on_the_structures_mesh": -0.83, "parting_Sc1–C2_Å": 3.37, "forming_C2–H11_Å": 1.1, "bonded": "Sc to 3 Al; I to 1 Sc (×2)"}}, "at_the_top": {"bonds_to_the_slab_Å": {"Sc1–Al(s)": [2.86, 2.86, 2.95], "I9–Sc(s)": [3.0], "I10–Sc(s)": [2.93], "H11–Al(s)": [1.94], "H11–Sc(s)": [2.17]}, "own_bonds_Å": {"Sc1–C2": 2.33, "Sc1–C5": 2.63, "C2–C5": 1.52, "Sc1–H6": 2.26, "Sc1–I9": 2.86, "Sc1–I10": 2.94, "Sc1–H11": 1.95}, "bader_charge_e": -0.67, "bader_charges_e": {"Sc1": 1.45, "C2": -0.3, "C5": -0.03, "I9": -0.64, "I10": -0.64}, "work_function_eV": {"clean": 4.43, "with_it": 4.17}, "d_band_centre_of_the_bonded_atoms_when_clean_eV": 1.95, "largest_move_of_a_slab_atom_Å": 0.26, "wavenumbers_cm-1": "837i 16i 26 30 51 60 77 79 87 137 171 180 189 210 259 374 528 741 902 943 979 1126 1180 1365 1376 1399 1410 1484 2750 2876 2937 2971 3005", "structure_Å": "Sc1 0.00 0.00 2.02; C2 -2.07 -0.74 2.79; H3 -2.45 0.19 3.25; H4 -2.96 -1.31 2.44; C5 -1.22 -1.58 3.73; H6 -0.21 -1.15 3.95; H7 -1.68 -1.67 4.73; H8 -1.04 -2.59 3.33; I9 0.06 2.71 2.94; I10 2.59 -1.09 2.88; H11 -1.81 -0.12 1.30; Al(s) 0.14 -1.77 -0.22; Al(s) -1.45 1.02 -0.22; Al(s) 1.65 1.00 -0.21; Sc(s) 0.12 3.39 0.03; Sc(s) 2.99 -1.55 0.02; Sc(s) -2.70 -1.53 -0.08"}}, "run_times": ["a search for a fragment's poses with the learned potential PET-MAD (74 atoms): 592 s on 16 vCPUs (AMD EPYC).", "a search for a step's saddles with the learned potential PET-MAD (75 atoms): 1,389 s on 16 vCPUs (AMD EPYC).", "rev-vdW-DF2 search for a saddle and its ends in our DFT code, with the learned potential PET-MAD choosing the steps (75 atoms): 445 s on 16 vCPUs (AMD EPYC).", "rev-vdW-DF2 relaxation of a slab in our DFT code (64 atoms): 17 s on 16 vCPUs (AMD EPYC).", "rev-vdW-DF2 single point on a slab in our DFT code, with a search for lower electronic states, 3 runs (64 to 75 atoms): 14 to 142 s each on 16 vCPUs (AMD EPYC).", "r²SCAN+rVV10 single point on a slab in our DFT code, with a search for lower electronic states, 2 runs (64 to 75 atoms): 59 to 79 s each on 16 vCPUs (AMD EPYC).", "optB88-vdW single point on a slab in our DFT code, with a search for lower electronic states, 2 runs (64 to 75 atoms): 23 to 48 s each on 16 vCPUs (AMD EPYC, Intel Xeon).", "RPBE single point on a slab in our DFT code, with a search for lower electronic states, 2 runs (64 to 75 atoms): 12 to 24 s each on 16 vCPUs (AMD EPYC).", "searches for saddles and their ends with a learned potential, and not DFT (75 atoms): 10 s on one shared H100.", "rev-vdW-DF2 force constants of an adsorbate by finite differences in our DFT code, 2 runs (75 atoms): 388 to 1,276 s each on 16 vCPUs (Intel Xeon)."]}